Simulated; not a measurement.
{"formula": "BaZnOS", "space_group": "Cmcm", "property": "relaxed structure and ground state", "method": {"name": "revPBE", "program": "dft", "in_general": "The crystal is relaxed with density functional theory in a plane-wave PAW code, using revPBE, a GGA functional, with spin. DFT starts from a learned potential's guess (PET-MAD or PET-OMat) where that lies near the starting structure, and from the starting structure too where the guess goes far. A few collinear magnetic orders are tried wherever a moment survives, and the relaxation keeps the starting symmetry unless such an order lowers it. All this is at 0 K, for perfectly ordered crystals, without zero-point energy, spin–orbit coupling, a Hubbard U or long-range dispersion forces."}, "structure": {"cell": {"a": 4.011, "b": 13.184, "c": 6.225}, "sites": [["Ba", "4c", 0, 0.3922, 0.25], ["Zn", "4c", 0, 0.0973, 0.25], ["O", "4a", 0, 0, 0], ["S", "4c", 0, 0.6917, 0.25]], "relaxed_in": "revPBE", "starting_structure": "a measured one from the Crystallography Open Database", "before_relaxation": {"space_group": "Cmcm", "cell": {"a": 3.962, "b": 12.854, "c": 6.117}, "sites": [["Ba", "4c", 0, 0.3921, 0.25], ["Zn", "4c", 0, 0.0978, 0.25], ["O", "4a", 0, 0, 0], ["S", "4c", 0, 0.6939, 0.25]]}}, "values": {"volume_Å3_per_atom": 20.58, "density_g_per_cm3": 5.06, "formation_energy_eV_per_atom": -1.701, "band_gap_eV": 2.27, "least_direct_gap_eV": 2.27, "magnetic_order": "none"}, "measured": ["Measured at 240 K: a = 3.962 Å, b = 12.854 Å and c = 6.117 Å (Broadley et al., Inorganic Chemistry, 2005; COD 4310117). The relaxed volume is 5.7% larger. In the measured cell, the relaxed fractional coordinates put every atom within 0.03 Å of its measured place."], "notes_on_the_results": {"notes": ["Relaxed BaZnOS: space group Cmcm, 8 atoms in the primitive cell, 20.58 Å³ per atom, 5.06 g/cm³", "Neighbours: Ba has 4 O at 2.91 Å and 4 S (2 at 3.30 and 2 at 3.32 Å) [1 more S at 3.95 Å]. Zn has 2 O at 2.02 Å (101° apart) and 2 S at 2.36 Å [ZnO₂S₂ tetrahedron, angles 101 to 116°]. O has 2 Zn at 2.02 Å (180° apart) and 4 Ba at 2.91 Å. S has 2 Zn at 2.36 Å (116° apart) and 4 Ba (2 at 3.30 and 2 at 3.32 Å). The shortest Ba–Zn distance is 3.37 Å.", "Formation energy: −1.701 eV per atom, from bcc Ba (space group Im-3m), hcp Zn (space group P6_3/mmc), O₂ molecules and orthorhombic S₈ (space group Fddd).", "Magnetism: no moments survive from a start with parallel spins.", "Band gap (revPBE): 2.27 eV, direct, at Γ."]}, "run_times": {"this_calculation": ["revPBE single point, 2 runs (8 atoms): 6 s (60 k-points, spin-polarised) and 12 s (216 k-points) on 4 vCPUs (Intel Xeon).", "revPBE relaxation (8 atoms, 60 k-points, 6 steps): 13 s on 4 vCPUs (Intel Xeon).", "revPBE single point with band energies, 2 runs (8 atoms, 72 k-points): 9 s (bands at 4 k-points) and 12 s (bands at 82 k-points) on 4 vCPUs (Intel Xeon).", "Together these used 3.5 vCPU-minutes."]}}